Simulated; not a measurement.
{"formula": "CaPt2O4", "space_group": "P4_2/mmc", "property": "electric field gradients and quadrupole couplings", "method": {"name": "r²SCAN", "program": "dft", "known_error": "In our tests on 74 crystals, none a known magnet or with a U, 83 quadrupole couplings lay typically 10% from the measured ones, but small ones can be far off, and in four salts with nearly degenerate d orbitals Fe's Mössbauer splittings were mostly 1.6 to 3 times too large."}, "notes": ["The gradients are for atoms at rest. Vzz is the tensor's principal value of largest size. A coupling is the size of eQVzz/h, for the isotope's tabulated quadrupole moment Q (Stone, IAEA, INDC(NDS)-0833, 2021).", "Spin–orbit coupling is left out, which can move the gradients at and beside Pt. In our tests it moved some heavy elements' by next to nothing, and Bi's in Bi₂Se₃ by over half.", "The gradients are those of the magnetic state, whose order, uneven filling of the orbitals or slight distortion can give a site a gradient or an asymmetry that the structure's symmetry forbids. Where it makes a site's atoms differ, the largest is given. An NQR line leaves out the hyperfine field of that order, which would split it.", "The remaining notes are on the crystal's structure and ground state.", "Without a U, r²SCAN can turn an insulating oxide or halide with moments into a metal.", "r²SCAN can give a metal moments that are too large, or that the real one lacks, and can choose the wrong order."], "caution": "Some of these results are doubtful; see the notes after them.", "structure": {"cell": {"a": 5.708, "c": 5.669}, "sites": [["Ca", "2c", 0, 0.5, 0], ["Pt", "4j", 0.2414, 0, 0], ["O", "8n", 0.2426, 0.2426, 0.25]], "relaxed_in": "r²SCAN", "starting_structure": "a calculated one from the Materials Project"}, "values": {"sites": {"Ca": {"Vzz_1e21_V_per_m2": -0.89, "asymmetry": 0.86, "isotope": "43Ca", "quadrupole_coupling_size_MHz": 0.877, "highest_NQR_line_MHz": 0.173}, "Pt": {"Vzz_1e21_V_per_m2": null}, "O": {"Vzz_1e21_V_per_m2": 10.0, "asymmetry": 0.81, "Vzz_axis": "at 30° to its shortest bond (to Pt)", "isotope": "17O", "quadrupole_coupling_size_MHz": 6.2, "highest_NQR_line_MHz": 1.69}}}, "ground_state": {"method": "r²SCAN", "program": "dft", "energy_above_hull_meV_per_atom": 119, "magnetic_order": "ferromagnetic", "kind_of_order_is_decided_in_this_method": false}, "notes_on_the_results": {"notes": ["In 10²¹ V/m², Vzz comes out as +16.6 (asymmetry 0.66) at Pt. That isn't given as a value, since it's what is left of large parts that cancel, on which our codes have disagreed.", "By Löwdin's projections, O's p orbital along the axis of Vzz holds 1.49 electrons, and the two across it 1.70 each on average. These counts move charge from anions to cations, so they compare only between sites with like neighbours, and to about 0.03 electron. In our tests such counts followed large changes of a gradient, but not always those of about 10%.", "At Ca, a coarser mesh of k-points may change the gradient by up to a quarter, or by 0.04 × 10²¹ V/m² where it is small.", "Where the asymmetry is near 1, Vzz's sign and axis say little.", "The remaining notes are on the crystal's structure and ground state.", "The magnetic order is undecided, since the lowest states are too close to rank with confidence.", "The moments vanish in a run with spin–orbit coupling, so the magnetic order that is given may exist only without it."]}, "run_times": {"this_property": ["r²SCAN single point with electric field gradients, 2 runs (14 atoms, spin-polarised): 28 s (432 k-points) and 54 s (1,008 k-points) on 16 vCPUs (AMD EPYC).", "r²SCAN single point (14 atoms, 432 k-points, spin-polarised): 32 s on 16 vCPUs (AMD EPYC).", "Together these used 30 vCPU-minutes."]}}